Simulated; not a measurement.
{"formula": "SrPt2In2", "space_group": "I4/mmm", "property": "relaxed structure and formation energy", "method": {"name": "r²SCAN", "program": "our DFT code", "known_error": "On alloys and other crystals with few anions or none in our tests, it missed measured formation enthalpies by 0.05 eV per atom and volumes by 1.5% on average. Its competing phases and elements may have used any of our builds. Put on one zero, their energies agreed within 0.13 meV per atom in nine of ten, but about one magnetic run in fifty ended in another state."}, "notes": ["A learned potential took the relaxation's first steps, and DFT finished it. No distortion of lower symmetry was looked for, except any that an order of spins or orbitals brings, so the crystal may be unstable against one.", "The values with spin–orbit coupling rest on a further run, with no atom moved. All the others leave it out. In our tests on six compounds, our DFT code and VASP differed by 0.01 eV per atom on average in the coupling's effect on the formation energy.", "The hull is built from a list of measured and predicted phases of these elements, in the same method. Most of those were relaxed by a learned potential and then loosely by DFT, which in a few left the potential's cell as it was.", "In our tests the cohesive energies of 22 transition metals missed by 0.4 eV per atom on average, and a compound carries its elements' errors in proportion.", "The states at the Fermi level are averaged over about 0.1 eV.", "The formation energy is relative to fcc Sr (ferromagnetic in r²SCAN, unlike the real metal; the moments lower that metal by about 8 meV per Sr atom), fcc Pt and tetragonal In."], "values": {"formation_energy_eV_per_atom": -0.802, "energy_above_hull_meV_per_atom": 11, "cohesive_energy_eV_per_atom": 4.39, "band_gap_eV": 0.0, "states_at_fermi_level_per_eV_per_atom": 0.5, "unenhanced_sommerfeld_coefficient_mJ_per_K2_per_mol_of_atoms": 1.18, "density_g_per_cm3": 10.16, "volume_Å3_per_atom": 23.13, "magnetic_order": "none", "formation_energy_with_spin_orbit_eV_per_atom": -0.777, "band_gap_with_spin_orbit_eV": 0.0, "states_at_fermi_level_with_spin_orbit_per_eV_per_atom": 0.5, "dimensions_of_bonding": 3, "is_polar": false, "nearest_neighbours_Å": {"Pt–Pt": 2.62, "Pt–In": 2.74, "Sr–Pt": 3.41}, "neighbours": {"Sr": "8 Pt at 3.41 Å and 8 In at 3.67 Å", "Pt": "1 Pt at 2.62 Å, 4 In at 2.74 Å and 4 Sr at 3.41 Å", "In": "4 Pt at 2.74 Å, 4 In at 3.15 Å and 4 Sr at 3.67 Å [distorted cuboctahedron]"}, "lowest_mixture_of_other_formulas": [{"formula": "Sr4Pt9In13", "space_group": "P-6m2", "share_of_atoms": 0.612, "formation_energy_eV_per_atom": -0.768, "structure_is_by_analogy": true}, {"formula": "Sr2Pt3In4", "space_group": "P-62m", "share_of_atoms": 0.212, "formation_energy_eV_per_atom": -0.817, "structure_is_from": "the Materials Project"}, {"formula": "SrPt2", "space_group": "Fd-3m", "share_of_atoms": 0.176, "formation_energy_eV_per_atom": -0.946, "structure_is_from": "the Materials Project"}], "energy_above_that_mixture_meV_per_atom": 7}, "structure": {"cell": {"a": 4.455, "c": 11.656}, "sites": [["Sr", "2a", 0, 0, 0], ["Pt", "4e", 0, 0, 0.3874], ["In", "4d", 0, 0.5, 0.25]], "relaxed_in": "r²SCAN", "before_relaxation": {"source": "a calculated one from the Alexandria database", "space_group": "I4/mmm", "cell": {"a": 4.474, "c": 11.833}, "sites": [["Sr", "2a", 0, 0, 0], ["Pt", "4e", 0, 0, 0.3885], ["In", "4d", 0, 0.5, 0.25]]}}, "notes_on_the_results": {"notes": ["The crystal lies 11 meV per atom above another structure of this formula, one from Alexandria in space group P2_1/m. That structure has a formation energy of −0.813 eV per atom and 23.5 Å³ per atom, and is listed with 10 atoms in its primitive cell. On its own mesh of k-points, that structure's gap is zero in r²SCAN.", "The relaxed crystal is itself among the listed phases, one built by analogy with a form of BaPt₂In₂.", "No lower state came from starting with parallel or opposed spins."]}, "run_times": {"relaxation_and_ground_state": ["The learned potential PET-MAD, first guess at the structure, which DFT may not use (5 atoms): 12 s on 4 vCPUs (AMD EPYC).", "Our DFT code, r²SCAN single point, 11 runs: from 7 s (5 atoms, 75 k-points, spin-polarised) to 16 s (10 atoms, 128 k-points, spin-polarised, light settings) on 4 vCPUs (AMD EPYC), summing to 2.0 min.", "Our DFT code, r²SCAN relaxation (5 atoms, 400 k-points, 5 steps): 15 s on 4 vCPUs (AMD EPYC).", "Our DFT code, r²SCAN relaxation (5 atoms, 864 k-points, 4 steps): 7 s on 16 vCPUs (AMD EPYC).", "Our DFT code, r²SCAN single point with band energies (5 atoms, 400 k-points, bands at 184 k-points): 17 s on 4 vCPUs (AMD EPYC).", "Our DFT code, r²SCAN single point with density of states (5 atoms, 147 k-points, 1,176-point k-mesh for the density of states): 9 s on 4 vCPUs (AMD EPYC).", "Our DFT code, r²SCAN+SOC single point with density of states (5 atoms, 147 k-points, 1,176-point k-mesh for the density of states): 13 s on 16 vCPUs (AMD EPYC).", "Together these used 17 vCPU-minutes."]}}